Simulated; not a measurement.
{"formula": "NaNb13O33", "space_group": "C2/m", "property": "Bader charges", "method": {"name": "r²SCAN, with Bader's analysis of the density", "program": "our DFT code", "known_error": "In our tests on over 100 crystals, our DFT code's and VASP's mean charges of an element differed by 0.01 e in the median, and by about 0.3 e at most, in perchlorates, where our DFT code's match a calculation with all the electrons."}, "notes": ["Sites are numbered by element in the order of the structure's list, and are given only where an element's atoms differ by 0.05 e or more.", "A Bader charge is not an oxidation state: in a salt it's usually smaller, and in an alloy it also counts how the atoms share the space.", "Our own script averages the atoms' charges, and gives any maximum of the density on a bond between two like atoms of a non-metal or metalloid to those atoms.", "The remaining notes are on the crystal's structure and ground state.", "The gap in r²SCAN is typically 20 to 30% too narrow, by our tests."], "structure": {"cell": {"a": 22.539, "b": 3.815, "c": 15.443, "beta": 91.57}, "sites": [["Na", "2a", 0, 0, 0], ["Nb", "2d", 0, 0.5, 0.5], ["Nb", "4i", 0.208, 0, 0.1262], ["Nb", "4i", 0.2756, 0, 0.3627], ["Nb", "4i", 0.3445, 0, 0.5948], ["Nb", "4i", 0.3634, 0, 0.0313], ["Nb", "4i", 0.4129, 0, 0.8237], ["Nb", "4i", 0.4299, 0, 0.2711], ["O", "2c", 0, 0, 0.5], ["O", "4i", 0.0706, 0, 0.747], ["O", "4i", 0.1102, 0, 0.1636], ["O", "4i", 0.1527, 0, 0.9971], ["O", "4i", 0.1798, 0, 0.4004], ["O", "4i", 0.233, 0, 0.2359], ["O", "4i", 0.249, 0, 0.6375], ["O", "4i", 0.2775, 0, 0.0691], ["O", "4i", 0.3047, 0, 0.4736], ["O", "4i", 0.3181, 0, 0.8884], ["O", "4i", 0.3469, 0, 0.3053], ["O", "4i", 0.371, 0, 0.7127], ["O", "4i", 0.4009, 0, 0.1331], ["O", "4i", 0.4178, 0, 0.5482], ["O", "4i", 0.4311, 0, 0.9543], ["O", "4i", 0.4653, 0, 0.3799], ["O", "4i", 0.488, 0, 0.7906]], "relaxed_in": "r²SCAN", "starting_structure": "a calculated one from the Materials Project"}, "values": {"mean_charges_e": {"Na": 0.92, "Nb": 2.88, "O": -1.16}, "charges_of_unlike_sites_e": {"Nb1": 2.98, "Nb2": 2.82, "Nb3": 2.89, "Nb4": 2.91, "Nb5": 2.84, "Nb6": 2.86, "Nb7": 2.94, "O1": -1.12, "O2": -1.14, "O3": -1.24, "O4": -1.24, "O5": -1.22, "O6": -1.08, "O7": -1.23, "O8": -1.13, "O9": -1.11, "O10": -1.3, "O11": -1.13, "O12": -1.14, "O13": -1.09, "O14": -1.11, "O15": -1.26, "O16": -1.12, "O17": -1.11}, "mean_basin_volumes_Å3": {"Na": 10.7, "Nb": 9.4, "O": 15.5}}, "ground_state": {"method": "r²SCAN", "program": "our DFT code", "energy_above_hull_meV_per_atom": 8, "magnetic_order": "none"}, "notes_on_the_results": {"notes": ["The basins leave out 3% of the cell, where the density is under 0.001 electrons per bohr³."]}, "run_times": {"this_property": ["Our DFT code, r²SCAN single point with Bader charges (47 atoms, 80 k-points): 42 s on 16 vCPUs (AMD EPYC)."]}}